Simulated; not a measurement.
{"formula": "C10H13ClO2", "space_group": "P2_1", "property": "electric field gradients and quadrupole couplings", "method": {"name": "r²SCAN+rVV10", "program": "dft", "known_error": "In our tests on 74 crystals, 83 quadrupole couplings of various elements lay typically 10% from the measured ones, and within 25% four times in five, though small ones can be far off."}, "notes": ["The gradients are for atoms at rest. Vzz is the tensor's principal value of largest size. A coupling is the size of eQVzz/h, for the isotope's tabulated quadrupole moment Q (Stone, IAEA, INDC(NDS)-0833, 2021). A site's number counts its element's sites in the structure's order.", "Our tests had no ²H. Where water or a CH₃, NH₃ or NH₄ group turns, a measured coupling is an average, and can be far smaller.", "The remaining notes are on the crystal's structure and ground state.", "In a crystal of molecules, the gap in r²SCAN+rVV10 was typically 35 to 45% narrower than by G₀W₀ in our tests."], "caution": "Some of these results are doubtful; see the notes after them.", "structure": {"cell": {"a": 5.906, "b": 8.678, "c": 9.475, "beta": 106.32}, "sites": [["C", "2a", 0.0179, 0, 0.3369], ["C", "2a", 0.0536, 0.0901, 0.0932], ["C", "2a", 0.111, 0.585, 0.2122], ["C", "2a", 0.1429, 0.089, 0.246], ["C", "2a", 0.168, 0.1694, 0.0055], ["C", "2a", 0.311, 0.8404, 0.7023], ["C", "2a", 0.3501, 0.1698, 0.311], ["C", "2a", 0.3628, 0.2905, 0.5342], ["C", "2a", 0.375, 0.2499, 0.0743], ["C", "2a", 0.469, 0.2526, 0.2266], ["H", "2a", -0.0838, 0.3816, 0.6479], ["H", "2a", 0.1075, 0.5274, 0.9563], ["H", "2a", 0.1706, 0.4933, 0.7183], ["H", "2a", 0.0833, 0.463, 0.1843], ["H", "2a", 0.1414, 0.6006, 0.3302], ["H", "2a", 0.0445, 1.0502, 0.4458], ["H", "2a", 0.1699, 0.2947, 0.5018], ["H", "2a", 0.1701, 0.8079, 0.7503], ["H", "2a", 0.2641, 0.6267, 0.18], ["H", "2a", 0.2542, 0.8171, 0.585], ["H", "2a", 0.3377, 0.9647, 0.7191], ["H", "2a", 0.4308, 0.4007, 0.5073], ["H", "2a", 0.427, 0.2696, 0.6522], ["O", "2a", 0.094, 0.1729, 0.8568], ["O", "2a", 0.4425, 0.1652, 0.4621], ["Cl", "2a", 0.5193, 0.3498, 0.9662]], "relaxed_in": "r²SCAN+rVV10", "starting_structure": "a measured one from the Crystallography Open Database"}, "values": {"sites": {"C1": {"Vzz_1e21_V_per_m2": 0.77, "asymmetry": 0.65}, "C2": {"Vzz_1e21_V_per_m2": 1.59, "asymmetry": 0.26}, "C3": {"Vzz_1e21_V_per_m2": 4.52, "asymmetry": 0.03}, "C4": {"Vzz_1e21_V_per_m2": 2.56, "asymmetry": 0.27}, "C5": {"Vzz_1e21_V_per_m2": -2.95, "asymmetry": 0.33}, "C6": {"Vzz_1e21_V_per_m2": 0.97, "asymmetry": 0.59}, "C7": {"Vzz_1e21_V_per_m2": -2.69, "asymmetry": 0.95}, "C8": {"Vzz_1e21_V_per_m2": 4.42, "asymmetry": 0.07}, "C9": {"Vzz_1e21_V_per_m2": 3.6, "asymmetry": 0.49}, "C10": {"Vzz_1e21_V_per_m2": 2.21, "asymmetry": 0.19}, "H1": {"Vzz_1e21_V_per_m2": 2.81, "asymmetry": 0.04, "isotope": "2H", "quadrupole_coupling_size_MHz": 0.195, "highest_NQR_line_MHz": 0.148}, "H2": {"Vzz_1e21_V_per_m2": 2.89, "asymmetry": 0.1, "isotope": "2H", "quadrupole_coupling_size_MHz": 0.2, "highest_NQR_line_MHz": 0.155}, "H3": {"Vzz_1e21_V_per_m2": 2.79, "asymmetry": 0.05, "isotope": "2H", "quadrupole_coupling_size_MHz": 0.193, "highest_NQR_line_MHz": 0.147}, "H4": {"Vzz_1e21_V_per_m2": 2.68, "asymmetry": 0.07, "isotope": "2H", "quadrupole_coupling_size_MHz": 0.185, "highest_NQR_line_MHz": 0.142}, "H5": {"Vzz_1e21_V_per_m2": 2.76, "asymmetry": 0.09, "isotope": "2H", "quadrupole_coupling_size_MHz": 0.191, "highest_NQR_line_MHz": 0.147}, "H6": {"Vzz_1e21_V_per_m2": 2.85, "asymmetry": 0.04, "isotope": "2H", "quadrupole_coupling_size_MHz": 0.197, "highest_NQR_line_MHz": 0.15}, "H7": {"Vzz_1e21_V_per_m2": 2.72, "asymmetry": 0.09, "isotope": "2H", "quadrupole_coupling_size_MHz": 0.188, "highest_NQR_line_MHz": 0.145}, "H8": {"Vzz_1e21_V_per_m2": 2.77, "asymmetry": 0.03, "isotope": "2H", "quadrupole_coupling_size_MHz": 0.192, "highest_NQR_line_MHz": 0.145}, "H9": {"Vzz_1e21_V_per_m2": 2.66, "asymmetry": 0.08, "isotope": "2H", "quadrupole_coupling_size_MHz": 0.184, "highest_NQR_line_MHz": 0.141}, "H10": {"Vzz_1e21_V_per_m2": 2.87, "asymmetry": 0.03, "isotope": "2H", "quadrupole_coupling_size_MHz": 0.198, "highest_NQR_line_MHz": 0.15}, "H11": {"Vzz_1e21_V_per_m2": 2.76, "asymmetry": 0.04, "isotope": "2H", "quadrupole_coupling_size_MHz": 0.191, "highest_NQR_line_MHz": 0.145}, "H12": {"Vzz_1e21_V_per_m2": 2.61, "asymmetry": 0.09, "isotope": "2H", "quadrupole_coupling_size_MHz": 0.18, "highest_NQR_line_MHz": 0.139}, "H13": {"Vzz_1e21_V_per_m2": 2.75, "asymmetry": 0.09, "isotope": "2H", "quadrupole_coupling_size_MHz": 0.19, "highest_NQR_line_MHz": 0.147}, "O1": {"Vzz_1e21_V_per_m2": 17.6, "asymmetry": 0.7, "isotope": "17O", "quadrupole_coupling_size_MHz": 10.9, "highest_NQR_line_MHz": 3.02}, "O2": {"Vzz_1e21_V_per_m2": -19.8, "asymmetry": 0.85, "isotope": "17O", "quadrupole_coupling_size_MHz": 12.3, "highest_NQR_line_MHz": 3.33}, "Cl": {"Vzz_1e21_V_per_m2": 34.9, "asymmetry": 0.17, "Vzz_axis": "towards a neighbouring C", "isotope": "35Cl", "quadrupole_coupling_size_MHz": 68.9, "highest_NQR_line_MHz": 34.6}}}, "ground_state": {"method": "r²SCAN+rVV10", "program": "dft", "energy_above_hull_meV_per_atom": 197, "magnetic_order": "none"}, "notes_on_the_results": {"notes": ["By Löwdin's projections, Cl's p orbital along the axis of Vzz holds 1.28 electrons, and the two across it 1.93 each on average. These counts move charge from anions to cations, so they compare only between sites with like neighbours, and to about 0.03 electron. In our tests such counts followed large changes of a gradient, but not always those of about 10%.", "Where the asymmetry is near 1, Vzz's sign and axis say little.", "The remaining notes are on the crystal's structure and ground state.", "Its volume ends 9% smaller than in the measured structure from which it began. The calculation leaves out thermal and zero-point expansion."]}, "run_times": {"this_property": ["r²SCAN+rVV10 single point with electric field gradients (52 atoms, 84 k-points): 19 s on 16 vCPUs (AMD EPYC).", "r²SCAN+rVV10 single point (52 atoms, 84 k-points): 30 s on 16 vCPUs (AMD EPYC).", "Together these used 13 vCPU-minutes."]}}